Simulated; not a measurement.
{"formula": "La2Pt4CuSi3", "space_group": "P-4m2", "property": "plasma frequency and Fermi velocity", "method": {"name": "r²SCAN", "program": "The DFT code and BoltzTraP2 26.3.1", "known_error": "In our tests on 28 metals, its plasma frequencies missed the measured ones by 13% in the median and were mostly too high, most of all in the magnets Fe and FeSn, at 1.7 and 2.6 times the measured."}, "notes": ["BoltzTraP2 interpolated the bands from 288 irreducible k-points. The sums over the Fermi surface are at 300 K, without spin–orbit coupling. The plasma frequency is Drude's, unscreened. All electrons are taken to have one mean free path λ, which isn't calculated. Correlations that make electrons heavier are left out."], "values": {"plasma_frequency_eV": 4.27, "rms_fermi_velocity_1e5_m_per_s": 5.85, "resistivity_times_mean_free_path_1e-16_ohm_m2": 16.3, "lowest_plasma_frequency_eV": 2.52, "highest_plasma_frequency_eV": 4.91, "resistivity_times_mean_free_path_along_best_axis_1e-16_ohm_m2": 12.1, "resistivity_times_mean_free_path_along_worst_axis_1e-16_ohm_m2": 53.1}, "structure": {"cell": {"a": 4.305, "c": 9.875}, "sites": [["La", "2g", 0, 0.5, 0.2599], ["Pt", "1a", 0, 0, 0], ["Pt", "1b", 0.5, 0.5, 0], ["Pt", "2g", 0, 0.5, 0.6298], ["Cu", "1c", 0.5, 0.5, 0.5], ["Si", "1d", 0, 0, 0.5], ["Si", "2g", 0, 0.5, 0.8729]], "relaxed_in": "r²SCAN", "starting_structure": "a calculated one from the Alexandria database"}, "ground_state": {"method": "r²SCAN", "program": "dft", "energy_above_hull_meV_per_atom": 5, "magnetic_order": "none"}, "notes_on_the_results": {"notes": ["The plasma frequency is 4.91 eV in the ab plane and 2.52 along c, with a root mean square of 4.27. On their own k-mesh, these sums have 0.37 states per eV and atom at the Fermi level.", "The resistivity times λ is 12.1 × 10⁻¹⁶ Ω m² in the ab plane and 53.1 along c, with a harmonic mean of 16.3."]}, "run_times": {"this_property": ["r²SCAN single point with band energies (10 atoms, 256 k-points, bands at 50 k-points): 29 s on 4 vCPUs (AMD EPYC).", "r²SCAN single point with band energies, 4 runs (10 atoms, 256 k-points): from 17 s (bands at 288 k-points) to 31 s (bands at 320 k-points) on 16 vCPUs (AMD EPYC), summing to 93 s.", "BoltzTraP2, band interpolation and Boltzmann transport, 3 runs (10 atoms, 7 bands): from 4 s (50 irreducible k-points) to 4 s (288 irreducible k-points) on 4 vCPUs (AMD EPYC), summing to 12 s.", "Together these used 28 vCPU-minutes."]}}